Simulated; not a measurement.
{"material": "amorphous Nb₀.₇Mg₀.₃O₂.₀₅ on monolayer MoS₂", "family": "amorphous insulators on monolayer channels", "design": {"channel": "MoS2", "host": "Nb", "guest": "Mg", "share": 0.3, "nitrogen": 0}, "what": "one cell of amorphous Nb₀.₇Mg₀.₃O₂.₀₅", "formula": "Mg10Nb24O70", "method": "Quenched from the melt with the learned potential PET-MAD, which also gave the vibrations, and relaxed with its cell in r²SCAN (our DFT code). The gap with vibrations is from one snapshot, so its difference from the gap at rest is noisy. A gap is at Γ. It passes over one filled level for every 20 anions, and up to as many empty ones that are spread over fewer than ten atoms. Our DFT code is version 0.2.0, and VASP is version 6.6.1, in our patched build r10. PET-MAD gives forces in two ways, as the gradient of its energy and by a quicker direct prediction, which needn't agree with it. This cell was quenched with the gradient, and the glasses in the method's own check against measurements with the direct forces. The optical permittivity is from r²SCAN in VASP.", "check_against_measurements": {"summary": "This method failed its check, against 20 barriers for holes by photoemission on MoS₂ and WS₂ of one or more layers. A change of insulator was 1.31 eV off (root mean square), where 0.5 was allowed and predicting no change gives 1.28. The values were 1.0 eV off, and the worst, one each of TiO₂ and ZnO, 2.5 eV. Three changes of channel on silica were 0.95 eV off, against 0.57. Six conduction edges by internal photoemission were from 0.4 eV too low to 1.4 eV too high. These figures are from before hydrogen was tethered to the anions in the melt. The channel's gap, which the barrier for electrons subtracts, is unchecked, as are the density, the permittivity and the bonds.", "properties": {}}, "caveats": ["By our own rule, a cell is partly crystallised if its cations' strongest Bragg peak is over half a perfect crystal's. Glassy ones have 0.15 to 0.4 of it, and some lie between.", "The hybrid's gaps of these glasses can miss those of real films by about 2 eV either way. Silica's is 9.9 eV against a measured 8.9 (Afanas'ev and Stesmans, 2000)."], "quench_ps": 14.4, "partly_crystallised": false, "density_g_cm3": 4.043, "optical_permittivity_zz": 4.033, "gap_ev": {"r2scan": 3.374, "hse06": 4.405, "dielectric_dependent_pbe0": 5.151, "dielectric_dependent_pbe0_with_vibrations": 4.92}, "cations": {"Mg": {"anions_around": 5.0, "median_bond_angstrom": 2.039}, "Nb": {"anions_around": 5.5, "median_bond_angstrom": 1.965}}, "largest_force_left_ev_angstrom": 0.053, "structure_from_learned_potential": {"lattice_angstrom": [[11.424, 0.0, 0.0], [0.0, 11.424, 0.0], [0.0, 0.0, 11.424]], "sites_fractional": [["O", 0.0207, 0.1683, 0.4319], ["Mg", 0.7246, 0.8781, 0.3551], ["Nb", 0.2787, 0.7645, 0.058], ["O", 0.08, 0.413, 0.8309], ["Mg", 0.7127, 0.2731, 0.9433], ["O", 0.2239, 0.9825, 0.7843], ["O", 0.3175, 0.2756, 0.8573], ["Mg", 0.4794, 0.9304, 0.2053], ["O", 0.3492, 0.8947, 0.0978], ["O", 0.7808, 0.4482, 0.8977], ["Nb", 0.4437, 0.2098, 0.5887], ["O", 0.368, 0.665, 0.9655], ["O", 0.0232, 0.6653, 0.3812], ["O", 0.5249, 0.7138, 0.6575], ["O", 0.3809, 0.1126, 0.7005], ["Nb", 0.4583, 0.6577, 0.8167], ["O", 0.9972, 0.8478, 0.8187], ["O", 0.8823, 0.6742, 0.9738], ["Nb", 0.3515, 0.6148, 0.333], ["O", 0.9765, 0.7982, 0.1453], ["O", 0.5878, 0.1355, 0.576], ["Nb", 0.0724, 0.7691, 0.2687], ["O", 0.2048, 0.245, 0.2967], ["O", 0.9874, 0.9991, 0.0106], ["O", 0.8578, 0.7889, 0.5607], ["O", 0.3968, 0.9021, 0.5589], ["O", 0.182, 0.2337, 0.6464], ["O", 0.1355, 0.6539, 0.8198], ["O", 0.8493, 0.4237, 0.4143], ["O", 0.9656, 0.1421, 0.1913], ["Nb", 0.9414, 0.842, 0.9731], ["Nb", 0.732, 0.2119, 0.6274], ["Nb", 0.7452, 0.6031, 0.9232], ["O", 0.5905, 0.7022, 0.8901], ["O", 0.3547, 0.2212, 0.4547], ["O", 0.2483, 0.4986, 0.3215], ["O", 0.6831, 0.0996, 0.0132], ["Nb", 0.6121, 0.6771, 0.2003], ["O", 0.6154, 0.485, 0.2781], ["Nb", 0.5249, 0.4064, 0.1637], ["O", 0.748, 0.1245, 0.7749], ["O", 0.4402, 0.5843, 0.1962], ["O", 0.5465, 0.2682, 0.2831], ["O", 0.4778, 0.4295, 0.99], ["O", 0.4403, 0.3589, 0.6451], ["Nb", 0.221, 0.1621, 0.7815], ["Mg", 0.007, 0.7129, 0.5511], ["O", 0.5853, 0.2793, 0.8214], ["O", 0.8719, 0.9627, 0.3489], ["Nb", 0.893, 0.1174, 0.3398], ["Mg", 0.3792, 0.1952, 0.2769], ["O", 0.1235, 0.9025, 0.3408], ["Nb", 0.682, 0.9988, 0.8692], ["Nb", 0.0055, 0.1629, 0.0287], ["O", 0.3377, 0.7822, 0.7761], ["Nb", 0.1882, 0.5147, 0.8812], ["O", 0.7383, 0.7255, 0.2813], ["O", 0.8399, 0.3432, 0.6811], ["Nb", 0.4781, 0.7664, 0.5015], ["Nb", 0.1858, 0.3783, 0.1773], ["O", 0.8877, 0.25, 0.9618], ["O", 0.2018, 0.0526, 0.5138], ["O", 0.2984, 0.7525, 0.4273], ["O", 0.0495, 0.4313, 0.2329], ["Nb", 0.8197, 0.4728, 0.5651], ["Mg", 0.3996, 0.9432, 0.7377], ["O", 0.5706, 0.8036, 0.1194], ["O", 0.7873, 0.8884, 0.9528], ["Mg", 0.9207, 0.3659, 0.833], ["O", 0.6407, 0.3082, 0.093], ["O", 0.8169, 0.1447, 0.5181], ["Nb", 0.1623, 0.8228, 0.7742], ["Mg", 0.5477, 0.4927, 0.5892], ["O", 0.9563, 0.553, 0.5812], ["Mg", 0.0142, 0.487, 0.3908], ["Nb", 0.623, 0.1402, 0.1753], ["Nb", 0.7266, 0.7602, 0.6407], ["O", 0.1354, 0.2597, 0.0718], ["O", 0.4456, 0.5865, 0.4721], ["O", 0.759, 0.2015, 0.2908], ["O", 0.6385, 0.9981, 0.2587], ["Nb", 0.2673, 0.934, 0.4373], ["O", 0.6634, 0.3519, 0.5406], ["O", 0.6313, 0.8311, 0.4986], ["Nb", 0.4601, 0.3765, 0.8405], ["O", 0.0873, 0.1583, 0.8716], ["O", 0.6989, 0.5843, 0.5591], ["O", 0.1172, 0.3827, 0.4803], ["O", 0.1501, 0.8143, 0.9766], ["Mg", 0.6924, 0.3497, 0.3591], ["O", 0.4696, 0.1062, 0.1496], ["O", 0.7743, 0.6566, 0.7621], ["O", 0.7127, 0.8928, 0.7327], ["O", 0.333, 0.513, 0.8001], ["O", 0.5293, 0.9747, 0.8505], ["O", 0.5435, 0.5149, 0.7679], ["O", 0.1985, 0.4966, 0.0455], ["Nb", 0.1659, 0.2371, 0.4614], ["O", 0.664, 0.578, 0.0701], ["O", 0.367, 0.3524, 0.1812], ["O", 0.4973, 0.7598, 0.3308], ["O", 0.1335, 0.8054, 0.6195], ["O", 0.2169, 0.7055, 0.2086], ["O", 0.3617, 0.0014, 0.3302]]}, "structure_after_r2scan": {"lattice_angstrom": [[11.538, 0.052, -0.193], [0.052, 11.227, 0.199], [-0.193, 0.199, 11.399]], "sites_fractional": [["O", 0.0167, 0.2037, 0.4269], ["Mg", 0.7412, 0.8758, 0.3724], ["Nb", 0.2851, 0.7079, 0.0855], ["O", 0.0788, 0.4187, 0.8395], ["Mg", 0.7186, 0.2763, 0.9507], ["O", 0.2327, 0.9772, 0.7839], ["O", 0.3217, 0.2686, 0.858], ["Mg", 0.4744, 0.9261, 0.1969], ["O", 0.3414, 0.8496, 0.1133], ["O", 0.7776, 0.4496, 0.9017], ["Nb", 0.4499, 0.1989, 0.5869], ["O", 0.3406, 0.6676, 0.9397], ["O", 0.0169, 0.6715, 0.3663], ["O", 0.5325, 0.7345, 0.6688], ["O", 0.3857, 0.1095, 0.7035], ["Nb", 0.4527, 0.6511, 0.8109], ["O", 0.0283, 0.8507, 0.8458], ["O", 0.8806, 0.6714, 0.9829], ["Nb", 0.3612, 0.6092, 0.3369], ["O", 0.9337, 0.8186, 0.1625], ["O", 0.5971, 0.1305, 0.5789], ["Nb", 0.0688, 0.7654, 0.2425], ["O", 0.2087, 0.2436, 0.2928], ["O", 0.0044, 0.9969, 0.0223], ["O", 0.8398, 0.7978, 0.5473], ["O", 0.3961, 0.914, 0.5511], ["O", 0.1801, 0.2238, 0.6423], ["O", 0.1341, 0.6585, 0.8124], ["O", 0.8396, 0.4334, 0.4041], ["O", 0.9651, 0.1505, 0.1907], ["Nb", 0.9481, 0.839, 0.9911], ["Nb", 0.7405, 0.211, 0.6244], ["Nb", 0.7421, 0.6051, 0.9328], ["O", 0.5781, 0.6907, 0.8993], ["O", 0.3565, 0.2154, 0.4536], ["O", 0.3004, 0.4638, 0.3254], ["O", 0.6869, 0.1014, 0.0175], ["Nb", 0.616, 0.6782, 0.209], ["O", 0.5787, 0.4928, 0.2818], ["Nb", 0.5154, 0.4096, 0.1483], ["O", 0.7528, 0.1345, 0.7798], ["O", 0.4155, 0.6051, 0.1699], ["O", 0.5433, 0.2632, 0.2782], ["O", 0.4747, 0.4479, 0.9766], ["O", 0.4459, 0.3486, 0.6451], ["Nb", 0.2235, 0.1551, 0.7832], ["Mg", 0.9894, 0.7283, 0.5261], ["O", 0.5824, 0.2741, 0.839], ["O", 0.8812, 0.9721, 0.3595], ["Nb", 0.8962, 0.1287, 0.3397], ["Mg", 0.3807, 0.1889, 0.2718], ["O", 0.1344, 0.8934, 0.3137], ["Nb", 0.6859, 0.0046, 0.8729], ["Nb", 0.0127, 0.1643, 0.0313], ["O", 0.3327, 0.7737, 0.7462], ["Nb", 0.1929, 0.5182, 0.8792], ["O", 0.7384, 0.7212, 0.2971], ["O", 0.8409, 0.35, 0.678], ["Nb", 0.4744, 0.7685, 0.5068], ["Nb", 0.1932, 0.3826, 0.182], ["O", 0.8923, 0.248, 0.9575], ["O", 0.1908, 0.0513, 0.4904], ["O", 0.3086, 0.7552, 0.4319], ["O", 0.0676, 0.4509, 0.2386], ["Nb", 0.8166, 0.4801, 0.5564], ["Mg", 0.407, 0.9361, 0.7332], ["O", 0.5782, 0.8092, 0.1231], ["O", 0.7971, 0.8934, 0.9476], ["Mg", 0.9188, 0.3744, 0.8335], ["O", 0.6366, 0.315, 0.0929], ["O", 0.8275, 0.1445, 0.5215], ["Nb", 0.163, 0.821, 0.7547], ["Mg", 0.5511, 0.4837, 0.5867], ["O", 0.9524, 0.5608, 0.5688], ["Mg", 0.0086, 0.4933, 0.3918], ["Nb", 0.6211, 0.1362, 0.1767], ["Nb", 0.7188, 0.7734, 0.6442], ["O", 0.133, 0.2725, 0.0718], ["O", 0.4422, 0.5908, 0.496], ["O", 0.758, 0.2072, 0.2896], ["O", 0.6403, 0.9958, 0.2657], ["Nb", 0.2666, 0.9354, 0.4213], ["O", 0.6644, 0.3519, 0.5338], ["O", 0.6224, 0.8379, 0.4947], ["Nb", 0.4572, 0.3701, 0.8349], ["O", 0.0974, 0.1573, 0.875], ["O", 0.6946, 0.5883, 0.5644], ["O", 0.135, 0.3985, 0.4767], ["O", 0.1166, 0.7546, 0.0673], ["Mg", 0.6821, 0.3529, 0.3539], ["O", 0.4707, 0.1011, 0.138], ["O", 0.7647, 0.6689, 0.7722], ["O", 0.7158, 0.9094, 0.7272], ["O", 0.3267, 0.5066, 0.7879], ["O", 0.5366, 0.9682, 0.8517], ["O", 0.5368, 0.5137, 0.7569], ["O", 0.2091, 0.5094, 0.0471], ["Nb", 0.1699, 0.2459, 0.4612], ["O", 0.668, 0.5748, 0.0828], ["O", 0.369, 0.3405, 0.1538], ["O", 0.4978, 0.7384, 0.333], ["O", 0.1135, 0.8176, 0.6042], ["O", 0.2202, 0.6698, 0.2465], ["O", 0.3638, 0.0038, 0.3174]]}, "run_times": ["r²SCAN and HSE06 on the channel in our DFT code, 2 runs (3 to 12 atoms): 8 to 30 s each on 16 vCPUs (AMD EPYC, Intel Xeon).", "melt and quench of the film with PET-MAD, 16 runs (125 atoms): 2,096 to 6,480 s each on 4 vCPUs (AMD EPYC).", "relaxation of the sheet on the film with PET-MAD and D3, 16 runs (161 atoms): 483 to 1,402 s each on 4 vCPUs (AMD EPYC).", "r²SCAN+rVV10 relaxation of the stack in our DFT code, 16 runs (161 atoms): 61 to 208 s each on 16 vCPUs (AMD EPYC, Intel Xeon).", "melt, quench and vibrations of the glass with PET-MAD, on its energy's gradient, 6 runs (104 atoms): 3,598 to 3,818 s each on 4 vCPUs (AMD EPYC).", "r²SCAN relaxation of the glass in our DFT code, 6 runs (104 atoms): 143 to 731 s each on 16 vCPUs (AMD EPYC, Intel Xeon).", "levels of the glass in our DFT code, once with HSE06 and twice with dielectric-dependent PBE0, 6 runs (104 atoms): 203 to 387 s each on 16 vCPUs (AMD EPYC, Intel Xeon)."]}